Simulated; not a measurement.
{"formula": "Ba2Bi2O2S3", "space_group": "C2/m", "property": "electric field gradients and quadrupole couplings", "method": {"name": "r²SCAN+rVV10", "program": "dft", "known_error": "In our tests on 74 crystals, 83 quadrupole couplings of various elements lay typically 10% from the measured ones, and within 25% four times in five, though small ones can be far off."}, "notes": ["The gradients are for atoms at rest. Vzz is the tensor's principal value of largest size. A coupling is the size of eQVzz/h, for the isotope's tabulated quadrupole moment Q (Stone, IAEA, INDC(NDS)-0833, 2021, and for Bi arXiv:2503.19488). A site's number counts its element's sites in the structure's order. The gradients are calculated with harder PAW data than usual, which can change the gradients at elements other than Bi by about a tenth.", "Spin–orbit coupling is left out, which can move the gradients at and beside Bi. In our tests it moved some heavy elements' by next to nothing, and Bi's in Bi₂Se₃ by over half.", "The remaining notes are on the crystal's structure and ground state.", "Without spin–orbit coupling, the gap in r²SCAN+rVV10 of a compound of Pb, Bi or Po can be far wider than the real one, as it is in PbTe and Bi₂Te₃.", "With spin–orbit coupling a gap in r²SCAN+rVV10 is usually too narrow, so it needn't be nearer the real one than the gap without."], "structure": {"cell": {"a": 13.59, "b": 4.06, "c": 9.697, "beta": 124.8}, "sites": [["Ba", "4i", 0.0911, 0, 0.3905], ["Bi", "4i", 0.3139, 0, 0.8697], ["O", "4i", 0.3147, 0, 0.6573], ["S", "2a", 0, 0, 0], ["S", "4i", 0.3581, 0, 0.2723]], "relaxed_in": "r²SCAN+rVV10", "starting_structure": "a calculated one, made by putting other elements into a structure from the Materials Project or the Crystallography Open Database and relaxing it with the learned potential PET-OMat"}, "values": {"sites": {"Ba": {"Vzz_1e21_V_per_m2": 7.32, "asymmetry": 0.22, "isotope": "137Ba", "quadrupole_coupling_size_MHz": 41.8, "highest_NQR_line_MHz": 21.0}, "Bi": {"Vzz_1e21_V_per_m2": -48.8, "asymmetry": 0.03, "Vzz_axis": "towards a neighbouring O", "isotope": "209Bi", "quadrupole_coupling_size_MHz": 498, "highest_NQR_line_MHz": 83.0}, "O": {"Vzz_1e21_V_per_m2": 8.48, "asymmetry": 0.08, "isotope": "17O", "quadrupole_coupling_size_MHz": 5.25, "highest_NQR_line_MHz": 1.57}, "S1": {"Vzz_1e21_V_per_m2": -8.92, "asymmetry": 0.22, "isotope": "33S", "quadrupole_coupling_size_MHz": 15.0, "highest_NQR_line_MHz": 7.54}, "S2": {"Vzz_1e21_V_per_m2": -6.33, "asymmetry": 0.41, "isotope": "33S", "quadrupole_coupling_size_MHz": 10.6, "highest_NQR_line_MHz": 5.46}}}, "ground_state": {"method": "r²SCAN+rVV10", "program": "dft", "energy_above_hull_meV_per_atom": 0, "magnetic_order": "none"}, "notes_on_the_results": {"notes": ["By Löwdin's projections, Bi's p orbital along the axis of Vzz holds 0.68 electrons, and the two across it 0.69 each on average. These counts move charge from anions to cations, so they compare only between sites with like neighbours, and to about 0.03 electron. In our tests an imbalance of under 0.2 electron followed the gradient poorly."]}, "run_times": {"this_property": ["r²SCAN+rVV10 single point with electric field gradients (9 atoms, 200 k-points, 800 eV cutoff): 17 s on 16 vCPUs (AMD EPYC).", "r²SCAN+rVV10 single point (9 atoms, 200 k-points): 10 s on 16 vCPUs (AMD EPYC).", "Together these used 7.2 vCPU-minutes."]}}